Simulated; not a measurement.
{"formula": "Ba2Pd3", "space_group": "Cmce", "property": "electric field gradients and quadrupole couplings", "method": {"name": "r²SCAN", "program": "our DFT code", "known_error": "In our tests on 74 crystals, 83 quadrupole couplings of various elements lay typically 10% from the measured ones, and within 25% four times in five, though small ones can be far off."}, "notes": ["The gradients are for atoms at rest. Vzz is the tensor's principal value of largest size. A coupling is the size of eQVzz/h, for the isotope's tabulated quadrupole moment Q (Stone, IAEA, INDC(NDS)-0833, 2021). A site's number counts its element's sites in the structure's order."], "caution": "Some of these results are doubtful; see the notes after them.", "structure": {"cell": {"a": 5.621, "b": 10.599, "c": 8.548}, "sites": [["Ba", "8f", 0, 0.1521, 0.4076], ["Pd", "4a", 0, 0, 0], ["Pd", "8e", 0.25, 0.4062, 0.25]], "relaxed_in": "r²SCAN", "starting_structure": "a calculated one from the Open Quantum Materials Database"}, "values": {"sites": {"Ba": {"Vzz_1e21_V_per_m2": -5.83, "asymmetry": 0.84, "Vzz_axis": "at 42° to its shortest bond (to Pd)", "isotope": "137Ba", "quadrupole_coupling_size_MHz": 33.3, "highest_NQR_line_MHz": 18.5}, "Pd1": {"Vzz_1e21_V_per_m2": -13.4, "asymmetry": 0.23, "isotope": "105Pd", "quadrupole_coupling_size_MHz": 214, "highest_NQR_line_MHz": 63.7}, "Pd2": {"Vzz_1e21_V_per_m2": -14.8, "asymmetry": 0.3, "isotope": "105Pd", "quadrupole_coupling_size_MHz": 236, "highest_NQR_line_MHz": 69.5}}}, "ground_state": {"method": "r²SCAN", "program": "our DFT code", "energy_above_hull_meV_per_atom": 0, "magnetic_order": "none"}, "notes_on_the_results": {"notes": ["The gradient at Pd1 and Pd2 is what is left of large parts that cancel. In our repeats of gradients over 0.3 × 10²¹ V/m² that passed our other checks, our DFT code's and VASP's sizes differed by over a quarter at 3 of 36 sites of Pd and 12 of 55 of Pt.", "At Pd1 and Pd2, a coarser mesh of k-points may change the gradient by up to a quarter, or by 0.04 × 10²¹ V/m² where it is small.", "Where the asymmetry is near 1, Vzz's sign and axis say little."]}, "run_times": {"this_property": ["Our DFT code, r²SCAN single point with electric field gradients, 2 runs (10 atoms): 17 s (768 k-points) and 26 s (1,680 k-points) on 16 vCPUs (AMD EPYC)."]}}